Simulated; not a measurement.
{"formula": "LaYZn2Ge2", "space_group": "P6_3/mmc", "property": "Bader charges", "method": {"name": "r²SCAN, with Bader's analysis of the density", "program": "our DFT code", "known_error": "In our tests on over 100 crystals, our DFT code's and VASP's mean charges of an element differed by 0.01 e in the median, and by about 0.3 e at most, in perchlorates, where our DFT code's match a calculation with all the electrons."}, "notes": ["A Bader charge is not an oxidation state: in a salt it's usually smaller, and in an alloy it also counts how the atoms share the space.", "Our own script averages the atoms' charges, and gives any maximum of the density on a bond between two like atoms of a non-metal or metalloid to those atoms.", "Electrons between the atoms, as in an electride, count as an atom's unless the density has a maximum there."], "caution": "The crystal's structure or ground state is in some doubt; see the notes after the results.", "structure": {"cell": {"a": 4.233, "c": 16.752}, "sites": [["La", "2b", 0, 0, 0.25], ["Y", "2a", 0, 0, 0], ["Zn", "4f", "1/3", "2/3", 0.132], ["Ge", "4f", "1/3", "2/3", 0.6112]], "relaxed_in": "r²SCAN", "starting_structure": "a calculated one from the Open Quantum Materials Database"}, "values": {"mean_charges_e": {"La": 1.42, "Y": 1.7, "Zn": -0.3, "Ge": -1.26}, "mean_basin_volumes_Å3": {"La": 23.3, "Y": 16.7, "Zn": 18.3, "Ge": 26.8}}, "ground_state": {"method": "r²SCAN", "program": "our DFT code", "energy_above_hull_meV_per_atom": 33, "magnetic_order": "none"}, "notes_on_the_results": {"notes": ["The remaining notes are on the crystal's structure and ground state.", "The crystal lies 33 meV per atom above another structure of this formula, one from OQMD in space group P6_3/mmc too but with its atoms arranged differently."]}, "run_times": {"this_property": ["Our DFT code, r²SCAN single point with Bader charges (12 atoms, 432 k-points): 29 s on 4 vCPUs (AMD EPYC)."]}}